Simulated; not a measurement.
{"formula": "CsNaTcI6", "space_group": "P312", "property": "effective masses", "method": {"name": "r²SCAN+rVV10 without spin–orbit coupling or phonons, as the bare bands' conductivity masses, averaged over each edge's carriers at 300 K", "program": "The DFT code and BoltzTraP2 26.3.1"}, "notes": ["A carrier's mass is the harmonic mean over directions.", "The distance to the next band is the least at one k-point, among the states within 0.1 eV of the edge.", "The masses are averaged over magnetic domains.", "Spin–orbit coupling on its heavy atoms can change the masses markedly.", "The moments are held in their order, which a real crystal may have lost at 300 K. Another order, even of nearly the same energy, can halve or double a heavy mass.", "Values are capped at 50 mₑ. A heavier mass is only rough, and the interpolation's noise can make it far too light.", "The remaining notes are on the crystal's structure and ground state.", "Without a U, the gap in r²SCAN+rVV10 of a compound with moments on an open d shell can be several times too narrow.", "With spin–orbit coupling a gap in r²SCAN+rVV10 is usually too narrow, so it needn't be nearer the real one than the gap without.", "r²SCAN+rVV10 can choose the wrong magnetic order, or give one to a crystal that really has none."], "caution": "Some of these results are doubtful; see the notes after them.", "values": {"electron_mass_mₑ": 6.5, "electron_masses_by_direction_mₑ": {"in the ab plane": 4.5, "along c": "over 50"}, "electron_density_of_states_mass_mₑ": 9.1, "effective_density_of_conduction_states_at_300_K_per_cm3": 6.8e+20, "distance_to_the_next_conduction_band_of_its_spin_eV": 0.0, "hole_mass_mₑ": 13, "hole_masses_by_direction_mₑ": {"in the ab plane": 10, "along c": 30}, "hole_density_of_states_mass_mₑ": 9.9, "effective_density_of_valence_states_at_300_K_per_cm3": 7.8e+20, "distance_to_the_next_valence_band_of_its_spin_eV": 0.0}, "structure": {"cell": {"a": 7.645, "c": 8.29}, "sites": [["Cs", "1a", 0, 0, 0], ["Na", "1d", "1/3", "2/3", 0.5], ["Tc", "1f", "2/3", "1/3", 0.5], ["I", "6l", 0.3809, 0.0369, 0.6937]], "relaxed_in": "r²SCAN+rVV10", "starting_structure": "a calculated one from the Alexandria database"}, "ground_state": {"method": "r²SCAN+rVV10", "program": "dft", "energy_above_hull_meV_per_atom": 101, "magnetic_order": "antiferromagnetic"}, "notes_on_the_results": {"notes": ["Electrons: 4.46 mₑ in the ab plane and 71 along c, with a harmonic mean of 6.49. Their density-of-states mass, with all bands and valleys, is 9.06 mₑ. At the edge's own wavevector, the next band of its spin lies 0.07 eV higher. Among the states within 0.1 eV of the edge, that vertical distance falls to zero.", "The magnetic cell is twice as large as the crystal's primitive cell. That folds the bands, so the next band can be the same one, brought from another wavevector.", "A check of the slopes at some points suggests that the interpolation makes the holes about 8% too heavy.", "The remaining notes are on the crystal's structure and ground state.", "The ground state's band edges weren't searched for again with spin–orbit coupling, so its gap with that may be too wide."], "on_the_method": {"known_error": "We have no test on magnets or on bands as narrow as its electrons' and holes', whose masses depend strongly on the functional, and whose real carriers often hop as small polarons."}}, "run_times": {"this_property": ["r²SCAN+rVV10 single point with band energies, 5 runs (18 atoms, 96 k-points, spin-polarised): from 87 s (bands at 23 k-points) to 11 min (bands at 320 k-points) on 16 vCPUs (Intel Xeon), summing to 28 min.", "BoltzTraP2, band interpolation and Boltzmann transport (18 atoms, 26 bands, 206 irreducible k-points): 6 s on 4 vCPUs (Intel Xeon).", "Together these used 7.5 vCPU-hours."]}}